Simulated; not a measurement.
{"formula": "Ni5Te2O12", "space_group": "C2", "property": "orbital make-up of the electronic states", "method": {"name": "r²SCAN+U (U = 2.4 eV on Ni), with Löwdin's projections of the states", "program": "our DFT code", "known_error": "In our tests on eleven compounds of Cr to Ni, VASP's U, which acts on other orbitals than our DFT code's, gave the d states 1 to 9 points more of the valence edge, in one made the lowest empty state another band's, and moved the d states' centre up by up to 0.4 eV and the anion's p down by up to 0.6 in the five where those were compared, while another choice of orbitals often changes a share by 10 to 60% of itself."}, "notes": ["Our DFT code projects the states on free atoms' orbitals, made orthogonal by Löwdin's method, and our own script averages over energy, so counts and shares are approximate.", "A shell's centre is the mean energy of the middle 80% of its filled states, over all its element's atoms, and its marks are the means around their 10% and 90% points. Its count includes its share of the bonds, so a formally empty shell has one too.", "What a shell has below the lowest energy that is counted, as in the 2s bands of N, O and F, is left out, so its count can be short.", "Energies are from the valence-band top, and states are counted down to −12 eV, or −17 for Te 5s. A shell may have gaps between its marks, so its centre is a mean and needn't be a level. Weight in a distant band can pull a mark far out, and the centre too.", "The U lowers the filled states of the shell that it acts on and raises the empty ones, so these figures depend on its size.", "The shares of the highest filled and the lowest empty state are means over any states that are degenerate with them. Those within 0.3 eV can differ, since a flatter band nearby can outweigh that state.", "The rest of the states lies in shells that aren't named, such as most elements' outer s, or in no orbital, as between the atoms. Most metals' empty p shells aren't projected on, so their neighbours' counts and shares take in part of that weight.", "These states are calculated without spin–orbit coupling, which would split Te 5p.", "The remaining notes are on the crystal's structure and ground state.", "In our tests on oxides of divalent Mn or Ni, the gap in r²SCAN with a U was mostly too narrow, by up to 1.8 eV.", "r²SCAN+U can choose the wrong magnetic order, or give one to a crystal that really has none."], "structure": {"cell": {"a": 5.032, "b": 8.91, "c": 9.823, "beta": 103.4}, "sites": [["Ni", "2a", 0, 0, 0], ["Ni", "2a", 0, 0.3408, 0], ["Ni", "2b", 0, 0.8658, 0.5], ["Ni", "4c", 0.2362, 0.669, 0.7435], ["Te", "2a", 0, 0.6707, 0], ["Te", "2b", 0, 0.1948, 0.5], ["O", "4c", 0.0889, 0.0331, 0.3903], ["O", "4c", 0.1115, 0.5202, 0.8839], ["O", "4c", 0.1139, 0.8219, 0.8863], ["O", "4c", 0.1232, 0.1702, 0.8893], ["O", "4c", 0.1248, 0.7236, 0.3916], ["O", "4c", 0.1476, 0.3345, 0.383]], "relaxed_in": "r²SCAN+U (U = 2.4 eV on Ni)", "starting_structure": "a calculated one from the Alexandria database"}, "values": {"filled_shells": {"Ni 3d": {"electrons_per_atom": 8.2, "centre_eV": -3.24, "lower_mark_eV": -5.7, "upper_mark_eV": -1.3}, "Te 5s": {"electrons_per_atom": 0.7, "centre_eV": -10.15, "lower_mark_eV": -10.5, "upper_mark_eV": -7.3}, "Te 5p": {"electrons_per_atom": 1.2, "centre_eV": -6.14, "lower_mark_eV": -7.2, "upper_mark_eV": -3.1}, "O 2p": {"electrons_per_atom": 5.0, "centre_eV": -3.46, "lower_mark_eV": -6.6, "upper_mark_eV": -1.1}}, "shares_within_0.3_eV_of_the_valence_band_top_percent": {"O 2p": 70, "Ni 3d": 29, "the rest": 2}, "shares_within_0.3_eV_of_the_conduction_band_bottom_percent": {"O 2p": 48, "Ni 3d": 46, "Te 5p": 2, "the rest": 4}, "shares_of_the_highest_filled_state_percent": {"O 2p": 71, "Ni 3d": 27, "the rest": 1}, "shares_of_the_lowest_empty_state_percent": {"O 2p": 47, "Ni 3d": 46, "Te 5p": 2, "the rest": 5}}, "ground_state": {"method": "r²SCAN+U", "program": "our DFT code", "energy_above_hull_meV_per_atom": 112, "magnetic_order": "antiferromagnetic"}, "run_times": {"this_property": ["Our DFT code, r²SCAN+U single point with density of states (38 atoms, 72 k-points, 504-point k-mesh for the density of states, spin-polarised): 13 min on 16 vCPUs (AMD EPYC)."]}}